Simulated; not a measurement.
{"formula": "Y2Rh5Zn5", "space_group": "Pmmm", "property": "optical response and colour of a metal", "method": {"name": "r²SCAN", "program": "dft", "known_error": "In our tests on 21 metals, its reflectance near 633 nm missed the measured one by 4 percentage points in the median, but by 19 to 28 in copper, TiN and AuAl₂, and in an earlier test by 38 in VN."}, "notes": ["The spectrum is that of independent particles, without local fields or spin–orbit coupling. The free electrons' damping isn't calculated, but taken as 0.1 eV. The transitions between bands are smeared by 0.1 eV, and their lifetimes, which would smooth peaks and dips, are left out.", "A reflectance is a flat surface's at normal incidence, and the colour is that of its mirror reflection in daylight. They and ε are means over polarisations. The film is free-standing and has that mean ε, and the sunlight is AM1.5G. The sphere is far smaller than the wavelength, and a value for a range is a mean over photon energy.", "The lowest plasmon is taken as the first energy at which ε₁ rises through zero with an ε₂ under 2, or under 5 if that zero is sharp. The strongest peak of energy loss can lie far higher. Over 8 eV ε₁ often grazes zero, so the plasmon can be many eV wide, and another zero could have counted. Its energy hasn't been tested against measurement."], "structure": {"cell": {"a": 3.954, "b": 5.537, "c": 9.03}, "sites": [["Y", "1a", 0, 0, 0], ["Y", "1g", 0, 0.5, 0.5], ["Rh", "1d", 0.5, 0, 0.5], ["Rh", "4v", 0.5, 0.2469, 0.2409], ["Zn", "1f", 0.5, 0.5, 0], ["Zn", "2q", 0, 0, 0.331], ["Zn", "2r", 0, 0.5, 0.1716]], "relaxed_in": "r²SCAN", "starting_structure": "a guess, made by putting other elements into a known structure and scaling its cell"}, "values": {"unscreened_plasma_energy_of_free_electrons_eV": 4.24, "least_unscreened_plasma_energy_over_polarisations_eV": 2.79, "polarisation_of_plasmon_and_onset": "along a", "lowest_plasmon_eV": 13.19, "interband_onset_eV": null, "reflectance_percent": {"450 nm": 55, "550 nm": 61, "633 nm": 64, "650 nm": 65}, "permittivity_at_633_nm": {"ε1": -9.3, "ε2": 19}, "interband_ε2": {"0.5 eV": 68, "0.75 eV": 53, "1 eV": 40, "1.25 eV": 34, "1.5 eV": 26, "2 eV": 18, "3 eV": 10, "5 eV": 5.6}, "plasmonic_quality_−ε1/ε2_at_633_nm": 0.49, "colour_CIELAB": {"L*": 83, "a*": -1, "b*": 5, "C*": 5}, "sunlight_absorbed_by_an_opaque_piece_percent": 36, "daylight_through_a_10_nm_film_percent": 25, "width_of_hyperbolic_range_eV": 0.0, "absorption_of_a_small_sphere_in_water_um2_per_um3": {"400 to 700 nm": 20, "700 to 1350 nm": 4.4}, "mean_interband_ε2_from_800_to_2500_nm": 42}, "ground_state": {"method": "r²SCAN", "program": "dft", "energy_above_hull_meV_per_atom": 38, "magnetic_order": "none"}, "notes_on_the_results": {"notes": ["The free electrons' plasma energy is 4.24 eV (5.9 along a, 2.8 along b and 3.3 along c). The plasmon is given for light polarised along a, where the crystal conducts best. That polarisation's ε₁ first rises through zero at 6.99 eV, but with an ε₂ of 2.5 that is too damped to count as a plasmon. With such a loss a zero counts only if its width is under a fifth of its energy, and this one's width is 2.44 eV. The lowest zero that is sharp, or has little loss, is the plasmon at 13.19 eV.", "For light polarised along a, the ε₂ of the transitions between bands is already over 1 at 0.3 eV, the lowest energy that is looked at, so no onset is given. A clear window, in which it stays under 1 just above the plasmon, is looked for only where the plasmon lies under 5 eV.", "At 633 nm, by axis, ε is −15 + 17i along a, −3.3 + 19i along b and −9.9 + 21i along c. Depending on the polarisation, it reflects 71% along a, 57% along b and 65% along c, a contrast of 15 points by the unrounded values.", "The absorption of a small sphere of it in water has no strong, clear peak between 0.5 and 5 eV, but rises to 89 μm² per μm³ by 5 eV. The sphere's plasmon needs ε₁ near −3.5 and a small ε₂.", "From 6.03 eV to 6.98 eV, ε₁ is negative for one polarisation and positive for another, and that is the widest of several such stretches. But to count as hyperbolic it has to be larger in size than ε₂ in both, and no such range is 0.05 eV wide. Within that stretch it comes nearest at 6.77 eV, where ε is −0.48 + 2.3i along a, 0.83 + 4.0i along b and 0.13 + 3.9i along c."]}, "run_times": {"this_property": ["r²SCAN single point with independent-particle optics (12 atoms, 320 k-points, 160-point k-mesh for the optics, 182 bands, k·p interpolation between the k-points): 3.2 min on 4 vCPUs (Intel Xeon)."]}}